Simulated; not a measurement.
{"formula": "BaCe2ZnN4", "space_group": "Cmcm", "property": "orbital make-up of the electronic states", "method": {"name": "r²SCAN, with Löwdin's projections of the states", "program": "our DFT code", "known_error": "In our tests on 61 crystals, our DFT code and VASP agreed within 0.05 eV on a centre and 1 point on a share nine times in ten, but another choice of orbitals often changes a share by 10 to 60% of itself, and typically moves a centre by 0.1 eV, or by 0.3 for an early metal's d and 0.7 for a metal's p."}, "notes": ["Our DFT code projects the states on free atoms' orbitals, made orthogonal by Löwdin's method, and our own script averages over energy, so counts and shares are approximate.", "A shell's centre is the mean energy of the middle 80% of its filled states, over all its element's atoms, and its marks are the means around their 10% and 90% points. Its count includes its share of the bonds, so a formally empty shell has one too.", "What a shell has below the lowest energy that is counted, as in the 2s bands of N, O and F, is left out, so its count can be short.", "In our tests against measurement (in arXiv:1505.05245 and arXiv:2007.11150), r²SCAN put the d states of Zn and Cd 1.6 to 3.2 eV too high.", "Energies are from the valence-band top, and states are counted down to −12 eV, or −17 for Ba 5p and Zn 3d. A shell may have gaps between its marks, so its centre is a mean and needn't be a level. Weight in a distant band can pull a mark far out, and the centre too.", "The shares of the highest filled and the lowest empty state are means over any states that are degenerate with them. Those within 0.3 eV can differ, since a flatter band nearby can outweigh that state.", "The rest of the states lies in shells that aren't named, such as most elements' outer s, or in no orbital, as between the atoms. Most metals' empty p shells aren't projected on, so their neighbours' counts and shares take in part of that weight.", "The empty d shell of Ba is projected on for the shares, and not for the counts.", "The d shells of Ba and Ce are wide enough to take in part of the neighbours' states, so their weight in the filled states can be too high.", "These states are calculated without spin–orbit coupling, which would split Ba 5p and Ce 4f.", "The remaining notes are on the crystal's structure and ground state.", "The gap in r²SCAN is typically 20 to 30% too narrow, by our tests."], "values": {"filled_shells": {"Ba 5p": {"electrons_per_atom": 5.9, "centre_eV": -12.02, "lower_mark_eV": -13.2, "upper_mark_eV": -11.0}, "Ce 5d": {"electrons_per_atom": 1.8, "centre_eV": -2.16, "lower_mark_eV": -6.8, "upper_mark_eV": -0.8}, "Ce 4f": {"electrons_per_atom": 1.0, "centre_eV": -0.79, "lower_mark_eV": -2.3, "upper_mark_eV": -0.2}, "Zn 3d": {"electrons_per_atom": 9.9, "centre_eV": -6.18, "lower_mark_eV": -6.4, "upper_mark_eV": -5.3}, "N 2p": {"electrons_per_atom": 4.1, "centre_eV": -1.47, "lower_mark_eV": -3.4, "upper_mark_eV": -0.4}}, "shares_within_0.3_eV_of_the_valence_band_top_percent": {"N 2p": 68, "Ce 4f": 17, "Ba 5d": 3, "Ce 5d": 3, "Zn 3d": 2, "the rest": 6}, "shares_within_0.3_eV_of_the_conduction_band_bottom_percent": {"Ce 4f": 93, "Ce 5d": 4, "Ba 5d": 1, "N 2p": 1, "the rest": 1}, "shares_of_the_highest_filled_state_percent": {"N 2p": 78, "Ce 4f": 10, "Ce 5d": 1, "Zn 3d": 1, "the rest": 9}, "shares_of_the_lowest_empty_state_percent": {"Ce 4f": 85, "Ce 5d": 7, "Ba 5d": 6, "N 2p": 1, "the rest": 1}}, "structure": {"cell": {"a": 3.616, "b": 12.083, "c": 11.878}, "sites": [["Ba", "4c", 0, 0.0988, 0.25], ["Ce", "8f", 0, 0.3672, 0.0529], ["Zn", "4c", 0, 0.8301, 0.25], ["N", "4a", 0, 0, 0], ["N", "4c", 0, 0.4195, 0.25], ["N", "8f", 0, 0.2533, 0.6046]], "relaxed_in": "r²SCAN", "starting_structure": "a calculated one from the Alexandria database"}, "ground_state": {"method": "r²SCAN", "program": "our DFT code", "energy_above_hull_meV_per_atom": 0, "magnetic_order": "none"}, "notes_on_the_results": {"notes": ["The highest energy at which Ba 5p holds most of the states is −11.54 eV, with no empty range between that and the next filled states."]}, "run_times": {"this_property": ["Our DFT code, r²SCAN single point with density of states, 2 runs (16 atoms, 147 k-points, 1,280-point k-mesh for the density of states): 59 to 73 s each on 16 vCPUs (Intel Xeon).", "Of these, the runs added for the analysis of the shells (methods run: r²SCAN) used 19 vCPU-minutes.", "Of these, the runs added for the analysis of the band edges (methods run: r²SCAN) used 16 vCPU-minutes.", "A calculation may also rest on runs that weren't added for it."]}}